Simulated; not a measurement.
{"formula": "C8H12FNO4S", "space_group": "P-1", "property": "effective masses", "method": {"name": "r²SCAN+rVV10 without spin–orbit coupling or phonons, as the bare bands' conductivity masses, averaged over each edge's carriers at 300 K", "program": "The DFT code and BoltzTraP2 26.3.1"}, "notes": ["A carrier's mass is the harmonic mean over directions.", "The distance to the next band is the least at one k-point, among the states within 0.1 eV of the edge.", "Values are capped at 50 mₑ. A heavier mass is only rough, and the interpolation's noise can make it far too light.", "Coordinates of k are in the reciprocal axes of the conventional cell.", "The remaining notes are on the crystal's structure and ground state.", "In a crystal of molecules, the gap in r²SCAN+rVV10 was typically 35 to 45% narrower than by G₀W₀ in our tests."], "structure": {"cell": {"a": 6.917, "b": 7.479, "c": 9.624, "alpha": 80.61, "beta": 81.14, "gamma": 78.35}, "sites": [["C", "2i", 0.0313, 0.357, 0.3031], ["C", "2i", 0.0505, 0.6147, 0.1129], ["C", "2i", 0.0532, 0.2218, 0.9711], ["C", "2i", 0.2499, 0.167, 0.9543], ["C", "2i", 0.2631, 0.4015, 0.7342], ["C", "2i", 0.3039, 0.2547, 0.6318], ["C", "2i", 0.3803, 0.2631, 0.8424], ["C", "2i", 0.4663, 0.1414, 0.7213], ["H", "2i", 0.0411, 0.8485, 0.9466], ["H", "2i", 0.0541, 0.3871, 0.4061], ["H", "2i", 0.0685, 0.7422, 0.6806], ["H", "2i", 0.1726, 0.2984, 0.2475], ["H", "2i", 0.1814, 0.1797, 0.6432], ["H", "2i", 0.3189, 0.0501, 1.0236], ["H", "2i", 0.3497, 0.2987, 0.5201], ["H", "2i", 0.3394, 0.5164, 0.6922], ["H", "2i", 0.3577, 0.674, 0.9188], ["H", "2i", 0.4736, -0.0077, 0.7484], ["H", "2i", 0.4287, 0.3745, 0.1495], ["H", "2i", 0.4901, 0.3135, 0.8891], ["O", "2i", 0.1485, 0.9208, 0.259], ["O", "2i", 0.2331, 0.5617, 0.0808], ["O", "2i", 0.2883, 0.636, 0.408], ["O", "2i", 0.4501, 0.716, 0.8384], ["N", "2i", 0.058, 0.4767, 0.7817], ["S", "2i", 0.2924, 0.8233, 0.3491], ["F", "2i", 0.2605, 0.9345, 0.481]], "relaxed_in": "r²SCAN+rVV10", "starting_structure": "a measured one from the Crystallography Open Database"}, "values": {"electron_mass_mₑ": 9.0, "electron_masses_by_direction_mₑ": {"at 3° from a": 3.4, "at 10° from [011]": 28, "at 16° from [01−1]": "over 50"}, "electron_density_of_states_mass_mₑ": 9.5, "effective_density_of_conduction_states_at_300_K_per_cm3": 7.3e+20, "conduction_bottom_at": "Γ", "distance_to_the_next_conduction_band_eV": 0.12, "hole_mass_mₑ": 7.5, "hole_masses_by_direction_mₑ": {"at 4° from a": 3.3, "at 6° from the normal to the ab plane": 10, "at 3° from the normal to the ac plane": "over 50"}, "hole_density_of_states_mass_mₑ": 7.5, "effective_density_of_valence_states_at_300_K_per_cm3": 5.2e+20, "valence_top_at": "zone-boundary point k = (0.5, 0.5, 0)", "distance_to_the_next_valence_band_eV": 0.1}, "ground_state": {"method": "r²SCAN+rVV10", "program": "dft", "energy_above_hull_meV_per_atom": 254, "magnetic_order": "none"}, "notes_on_the_results": {"notes": ["Electrons, whose edge lies at Γ: 3.40 mₑ at 3° from a, 27.7 at 10° from [011] and 280 at 16° from [01−1], with a harmonic mean of 8.99. Their density-of-states mass, with all bands and valleys, is 9.48 mₑ. At the edge's own wavevector, the next band lies 0.18 eV higher. Among the states within 0.1 eV of the edge, that vertical distance falls to about 0.12 eV.", "Holes, whose edge lies at the zone-boundary point k = (0.5, 0.5, 0): 3.32 mₑ at 4° from a, 10.5 at 6° from the normal to the ab plane and 180 at 3° from the normal to the ac plane, with a harmonic mean of 7.47. Their density-of-states mass, with all bands and valleys, is 7.54 mₑ. At the edge's own wavevector, the next band lies 0.24 eV lower. Among the states within 0.1 eV of the edge, that vertical distance falls to about 0.10 eV.", "The remaining notes are on the crystal's structure and ground state.", "Its volume ends 11% smaller and its cell's c ends 7% shorter than in the measured structure from which it began. The calculation leaves out thermal and zero-point expansion."], "on_the_method": {"known_error": "We have no test on crystals of molecules or on bands as narrow as its electrons' and holes', whose masses depend strongly on the functional, and whose real carriers often hop as small polarons."}}, "run_times": {"this_property": ["r²SCAN+rVV10 single point with band energies, 4 runs (54 atoms, 24 k-points): from 16 s (bands at 62 k-points) to 41 s (bands at 320 k-points) on 16 vCPUs, summing to 1.9 min.", "BoltzTraP2, band interpolation and Boltzmann transport (54 atoms, 4 bands, 327 irreducible k-points): 3 s on 4 vCPUs (Intel Xeon).", "Together these used 31 vCPU-minutes."]}}